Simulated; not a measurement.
{"formula": "MgZrZn2", "space_group": "P4/mmm", "property": "orbital make-up of the electronic states", "method": {"name": "r²SCAN, with Löwdin's projections of the states", "program": "our DFT code", "known_error": "In our tests on 61 crystals, our DFT code and VASP agreed within 0.05 eV on a centre and 1 point on a share nine times in ten, but another choice of orbitals often changes a share by 10 to 60% of itself, and typically moves a centre by 0.1 eV, or by 0.3 for an early metal's d and 0.7 for a metal's p."}, "notes": ["Our DFT code projects the states on free atoms' orbitals, made orthogonal by Löwdin's method, and our own script averages over energy, so counts and shares are approximate.", "A shell's centre is the mean energy of the middle 80% of its filled states, over all its element's atoms, and its marks are the means around their 10% and 90% points. Its count includes its share of the bonds, so a formally empty shell has one too.", "In our tests against measurement (in arXiv:1505.05245 and arXiv:2007.11150), r²SCAN put the d states of Zn and Cd 1.6 to 3.2 eV too high.", "Energies are from the Fermi level, and states are counted down to −17 eV. A shell may have gaps between its marks, so its centre is a mean and needn't be a level. Weight in a distant band can pull a mark far out, and the centre too.", "Densities of states are of both spins, and are converged to about 5%, except beside narrow peaks and in dips. Those at the Fermi level are averaged over about 0.1 eV, so beside a steep edge they take in its tail.", "The rest of the states lies in shells that aren't named, such as most elements' outer s, or in no orbital, as between the atoms. Most metals' empty p shells aren't projected on, so their neighbours' counts and shares take in part of that weight."], "caution": "The crystal's structure or ground state is in some doubt; see the notes after the results.", "structure": {"cell": {"a": 3.127, "c": 7.242}, "sites": [["Mg", "1a", 0, 0, 0], ["Zr", "1b", 0, 0, 0.5], ["Zn", "2h", 0.5, 0.5, 0.2396]], "relaxed_in": "r²SCAN", "starting_structure": "a calculated one from the Alexandria database"}, "values": {"filled_shells": {"Zr 4d": {"electrons_per_atom": 3.6, "centre_eV": -1.6, "lower_mark_eV": -4.7, "upper_mark_eV": -0.3}, "Zn 3d": {"electrons_per_atom": 10.0, "centre_eV": -7.39, "lower_mark_eV": -7.6, "upper_mark_eV": -7.2}}, "states_at_the_fermi_level_per_eV_per_atom": 0.5, "mean_states_per_eV_per_atom_in_ranges_from_the_fermi_level": {"−1.5 to 0 eV": 0.58, "−0.3 to 0 eV": 0.57, "0 to 0.3 eV": 0.4, "0 to 1.5 eV": 0.32}, "shares_at_the_fermi_level_percent": {"Zr 4d": 64, "Zn 3d": 1, "the rest": 35}, "states_at_the_fermi_level_per_eV_per_atom_of_its_element": {"Zr 4d": 1.26, "Zn 3d": 0.012}}, "ground_state": {"method": "r²SCAN", "program": "our DFT code", "energy_above_hull_meV_per_atom": 62, "magnetic_order": "none"}, "notes_on_the_results": {"notes": ["Within 1.5 eV of the Fermi level the density of states, per eV and atom and averaged over about 0.1 eV, is highest (0.70) at −1.10 eV. It stays above half of that from −2.33 to +0.72 eV, which reaches beyond those 1.5 eV. Within 1.5 eV of the Fermi level it is lowest (0.18) at +1.20 eV.", "The remaining notes are on the crystal's structure and ground state.", "Another structure of this formula, one from Alexandria in space group P4/mmm too but with its atoms arranged differently, lies 25 meV per atom below the crystal."]}, "run_times": {"this_property": ["Our DFT code, r²SCAN single point with density of states (4 atoms, 605 k-points, 3,969-point k-mesh for the density of states): 14 s on 4 vCPUs (AMD EPYC)."]}}